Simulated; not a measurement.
{"title": "A matched pair for the selective deposition of Ru: RuCp₂, with no inhibitor, on O-covered Mo and on SiO₂", "precursor": "RuCp₂ [bis(cyclopentadienyl)ruthenium]", "co-reactant": "H₂ [hydrogen]", "series": ["Selective deposition: RuCp₂ [bis(cyclopentadienyl)ruthenium], with no inhibitor, on two surfaces. The first is each member in turn, and the second is amorphous SiO₂ with 4.1 OH per nm²", "Selective deposition: each precursor, with no inhibitor, on two surfaces. The first is Mo(110), with half a layer of O in threefold hollows (2×1), and the second is amorphous SiO₂ with 4.1 OH per nm²"], "method": "Plane-wave PAW DFT, on periodic slabs. Learned potentials quenched any glass and proposed the poses and paths, and r²SCAN+rVV10 refined the lowest, so it gives the structures, bond lengths and charges. The other functionals' energies are single points on those structures, with hybrids only where the slab has a gap. A lower pose or path may exist, and only a few sorts of first reaction were searched.", "known_errors": "Such calculations failed our test of whether they predict a measured selectivity. A kinetic rule, which we fixed beforehand, turned their energies into a call of growth on one surface, on the other, or with no selectivity. It was right for 22 of 50 published cases (44%), where always saying “no selectivity” is right for 25. Of the 25 selective cases it got 6 and had 3 backwards, and it called 9 of the other 25 selective. Where all the functionals agreed it was right for 19 of 38. On 24 further cases it got 11, as does that same guess. This tests the slabs, the energies and that rule together, and says nothing of any one energy's accuracy. The simpler comparisons of rates that are given here weren't tested themselves, and neither they nor the methods' agreement should be read as a forecast of whether or where a film grows. Each surface is one small, ideal patch, which is taken to stay as it is. A rate is that of the most reactive site that was found, however scarce, so a face with few such sites can seem as reactive as one with many. Steps, grain boundaries, dirt, later reactions, the precursor's decomposition in the gas and the growth of nuclei are left out, so a ratio of first steps' rates isn't a film's selectivity. This method's transition states missed our check against measurements: r²SCAN+rVV10 put 18 of 19, mostly of small molecules on silicon and metals, lower against the gas than experiments do, and was off by 0.38 eV on average (76% of their mean size, or 3.7 decades in a rate at 250 °C), and rev-vdW-DF2 by 0.30 eV (59%). A second check judged r²SCAN+rVV10's mean errors by pass marks that we fixed beforehand. Its measurements are mostly of small molecules, and its desorptions mostly of weakly bound ones, near 200 K. The 55 free-energy barriers to desorption from metals were 22% off, mostly too high, which passes, but is no better than guessing one value for all (rev-vdW-DF2 was 30% off, mostly too low, and misses). Without Au and Ag r²SCAN+rVV10's error is 32%, which would miss. The 31 on bare oxides and graphite were 18% off, which passes (rev-vdW-DF2 was 29% off, and misses). The 20 prefactors of desorption were 1.5 decades off, mostly too high, which only just passes, but is no better than guessing one value for all. The 16 free-energy barriers to a first reaction on metals were 26% off, mostly too low, which misses (rev-vdW-DF2 was 26% off, mostly too low, and misses). The 14 free-energy barriers to a layer's decomposition on metals were 51% off, mostly too high, which misses, and is no better than guessing one value for all (rev-vdW-DF2 was 50% off, and misses). The worst was four times too high, in a perfect layer that left its fragments no free site, and 3 more layers gave no value. The 10 chances that a precursor reacts at a collision were 4.2 decades off, too high in 8, which misses, and is no better than guessing one value for all (rev-vdW-DF2 was 4.0 decades off, too high in 8, and misses). About half of those references are our estimates from the dose that saturates a face, whereas the calculation is for its best site. The 12 chances that H₂ or CH₄ reacts at a collision with a metal were 1.6 decades off, too high in 12, which passes (rev-vdW-DF2 was 1.0 decades off, too high in 10, and passes). The 43 full layers' densities were 27% off, which misses. On metals the outcome was right for 42 of 43 molecules that react on heating, and 18 of 27 that leave whole, which misses. Another 5 of its slowest cases hadn't ended. No rate was checked for a precursor of Mo, Ru or Hf, on a native oxide, or for any precursor on a layer. The SiO₂ slab isn't in its lowest form. The values here count from the slab as it was prepared, unless they say otherwise.", "definitions": "Energies are electronic ones, in eV, with no zero-point term. A binding energy, a top and a reaction energy count from the surface and the molecule apart, and are negative where they lie lower. A reaction's top is its highest saddle, or what stands in for one, and its products may lie higher still. Its barrier is that top above the whole molecule's bound state, as it's given. No barrier was searched between that state and the gas or a path's start, so the desorption barrier is taken as the binding's size. A reaction's values are those of the site where its path was followed, and its product may lie lower at another. A table of the fastest reaction's rates takes each method's own fastest at each temperature. A star marks what is bound to the surface, and ·H a molecule or ligand that has taken up a hydrogen.", "rates": {"about": "Rates are by transition-state theory, from each named method's energies on r²SCAN+rVV10's structures, with a value for each temperature. The spread is the range of the methods' logarithms. rev-vdW-DF2 and optB88-vdW are close kin, so their agreement shows little. Gases are ideal, with their translation, rigid rotation, symmetry number and spin. Calculated vibrations are r²SCAN+rVV10's harmonic ones, of the whole molecule and of the surface's light atoms that it engages. A small imaginary one counts as real, and any under 50 cm⁻¹ is raised to that. Estimated vibrations come from a rule of ours, which turns a gas's rigid motions into soft vibrations and is fitted to calculated ones, so their prefactors are only typical ones. On 919 calculated states, most of them outside that fit, it misses the free energy's thermal part by 12% on average (about 13-fold in a rate at 280 °C), and by far more with bulky ligands, so it's shifted to match a like calculated state where there is one. Every site is taken to cover 0.2 nm², to match the calculated one, to ignore its neighbours and to trap each molecule that strikes it while it's empty. Desorption follows from that by detailed balance. “At once” marks a constant over kT/h, about 10¹³ s⁻¹, where this theory fails and no spread is given. A reaction's rate is how fast an unreacted site is converted for good, if that were its only reaction. A product can fall back until its by-product leaves, or until a further step uses it up, which is assumed to take a second. Only the time that a site spends unreacted is counted, so a rate can exceed that step's. An H atom that splits off an arriving molecule on a metal is assumed not to return. The rate includes the wait for a molecule, so it can't exceed the collisions, and methods that all reach that limit may still differ on the barrier. Tunnelling, other conformers and a weakly bound molecule's free gliding are left out, so the spread isn't the whole error. These are single steps on an ideal face, and not rates of growth.", "celsius": [150, 250, 350], "pressures_Pa": {"precursor": 10, "co-reactant": 100}}, "surfaces": {"O-covered Mo": {"is": "Mo(110), with half a layer of O in threefold hollows (2×1)", "note": "The pattern of O is borrowed from W(110).", "work_function_eV": {"r²SCAN+rVV10": 5.17}}, "SiO₂": {"is": "amorphous SiO₂ with 4.1 OH per nm²", "note": "This is one patch of 1.5 nm² of one glass, whose sites differ from each other and from other patches'. It has strained small rings, and hollows about 5 Å deep.", "slab's_band_edges_from_the_vacuum_eV": {"r²SCAN+rVV10": {"highest_filled": -8.15, "lowest_empty": -1.93}, "HSE06-D3(BJ)": {"highest_filled": -9.09, "lowest_empty": -1.75}}}}, "precursor_on_the_clean_surfaces": {"O-covered Mo": {"cell": "1.12 nm², 72 atoms before the gas, 3×3 k-points and 540 eV", "whole_molecule": {"shortest_distances_Å": {"its C to the face's Mo": 3.15}, "bader_charge_of_the_bound_molecule_e": 0.09, "binding_energy_eV": {"r²SCAN+rVV10": -0.84, "rev-vdW-DF2": -0.67, "optB88-vdW": -0.81, "spread": "0.17 eV (20%)"}, "vibrations": "calculated", "desorption": {"log10_prefactor_per_second_at_250_C": 16.2, "log10_rate_constant_per_second": {"r²SCAN+rVV10": [7.4, 9.1, 10.2], "rev-vdW-DF2": [9.5, 10.8, 11.7], "optB88-vdW": [7.9, 9.5, 10.5], "spread": [2.1, 1.7, 1.5]}}}, "fastest_reaction_by_r²SCAN+rVV10_at_250_C": {"equation": "RuCp₂ → C₁₀H₉Ru* + H*, by C–H scission, on the face's metal atoms", "doubts": ["Some of these results are doubtful; see the notes after them."], "sort": "scission of one of its C–H bonds on the face's metal atoms", "lengths_at_its_top_Å": {"C–H, parting": 1.52}, "bader_charge_of_the_gas's_atoms_at_its_end_e": -0.69, "barrier_eV": {"r²SCAN+rVV10": 0.78, "rev-vdW-DF2": 0.78, "optB88-vdW": 0.85, "spread": "0.07 eV (9%)"}, "top_eV": {"r²SCAN+rVV10": -0.06, "rev-vdW-DF2": 0.11, "optB88-vdW": 0.04, "spread": "0.17 eV"}, "reaction_energy_eV": {"r²SCAN+rVV10": -0.98, "rev-vdW-DF2": -0.72, "optB88-vdW": -0.75, "spread": "0.26 eV (27%)"}, "vibrations": "calculated", "log10_prefactor_per_second_at_250_C": 12.4, "notes_on_the_results": {"doubts": ["By r²SCAN+rVV10 at 250 °C its H could return within a second, so its rate holds only if that H is carried off."]}}, "log10_rate_of_the_fastest_reaction_per_site_per_second": {"r²SCAN+rVV10": [1.5, 1.2, 1.1], "rev-vdW-DF2": [-0.5, -0.4, -0.3], "optB88-vdW": [0.3, 0.3, 0.3], "spread": [2.0, 1.6, 1.4]}, "other_reactions": [{"equation": "RuCp₂ → C₁₀H₉Ru* + H*, by C–H scission, with the H going to the face's O", "r²SCAN+rVV10": {"top_eV": -0.14, "reaction_energy_eV": -0.62}, "notes_on_the_results": {"doubts": ["At 250 °C its product mostly falls back."]}}, {"equation": "RuCp₂ → Ru(C₅H₅)* + C₅H₅*", "doubts": ["Its top is the highest structure on the lowest way through all that DFT's search calculated, and may be no true saddle."], "r²SCAN+rVV10": {"top_eV": 0.51, "reaction_energy_eV": -1.2}}]}}, "co_reactant_on_the_clean_surface": {"O-covered Mo": {"cell": "1.12 nm², 72 atoms before the gas, 3×3 k-points and 540 eV", "whole_molecule": {"shortest_distances_Å": {"its H to the face's Mo": 1.92}, "its_most_stretched_bond": "H–H, by 14%", "bader_charge_of_the_bound_molecule_e": -0.11, "binding_energy_eV": {"r²SCAN+rVV10": -0.11, "rev-vdW-DF2": -0.03, "optB88-vdW": 0.02, "spread": "0.13 eV (118%)"}, "vibrations": "calculated", "desorption": {"log10_rate_constant_per_second": {"r²SCAN+rVV10": ["at once", "at once", "at once"], "rev-vdW-DF2": ["at once", "at once", "at once"], "optB88-vdW": ["at once", "at once", "at once"]}}}, "fastest_reaction_by_r²SCAN+rVV10_at_250_C": {"equation": "H₂ → H* + H*, on the face's metal atoms", "doubts": ["Some of these results are doubtful; see the notes after them."], "sort": "scission of its H–H bond on the face's metal atoms", "lengths_at_its_top_Å": {"H–H, parting": 1.01}, "bader_charge_of_the_gas's_atoms_at_its_end_e": -0.85, "barrier_eV": {"r²SCAN+rVV10": 0.01, "rev-vdW-DF2": 0.04, "optB88-vdW": 0.07, "spread": "0.06 eV"}, "top_eV": {"r²SCAN+rVV10": -0.1, "rev-vdW-DF2": 0.01, "optB88-vdW": 0.09, "spread": "0.19 eV (190%)"}, "reaction_energy_eV": {"r²SCAN+rVV10": -0.94, "rev-vdW-DF2": -0.77, "optB88-vdW": -0.67, "spread": "0.27 eV (29%)"}, "vibrations": "calculated", "notes_on_the_results": {"doubts": ["By r²SCAN+rVV10 at 250 °C its H could return within a second, so its rate holds only if that H is carried off."]}}, "log10_rate_of_the_fastest_reaction_per_site_per_second": {"r²SCAN+rVV10": [5.0, 4.7, 4.6], "rev-vdW-DF2": [3.7, 3.7, 3.7], "optB88-vdW": [2.7, 2.9, 3.0], "spread": [2.3, 1.8, 1.6]}, "other_reactions": [{"equation": "H₂ → H* + H*, with one H going to the face's O", "r²SCAN+rVV10": {"top_eV": 0.58, "reaction_energy_eV": -0.32}, "notes_on_the_results": {"doubts": ["At 250 °C its product mostly falls back."]}}]}}, "co_reactant_on_what_the_precursor_leaves_at_250_C": {"SiO₂": {"the_fragment": "It's the product of O–H* + RuCp₂ → O–Ru(C₅H₅)* + CpH. The fragment is taken as given. An atom that is called the face's may be the fragment's.", "cell": "1.45 nm², 111 atoms before the gas, 1×1 k-points and 540 eV", "whole_molecule": {"shortest_distances_Å": {"its H to the face's Ru": 1.76}, "its_most_stretched_bond": "H–H, by 13%", "bader_charge_of_the_bound_molecule_e": -0.02, "binding_energy_eV": {"r²SCAN+rVV10": -0.39, "rev-vdW-DF2": -0.32, "optB88-vdW": -0.32, "HSE06-D3(BJ)": -0.38, "ωB97M-V": -0.4, "spread": "0.08 eV (21%)"}, "vibrations": "calculated", "desorption": {"log10_prefactor_per_second_at_250_C": 15.2, "log10_rate_constant_per_second": {"r²SCAN+rVV10": [11.8, 12.4, 12.9], "rev-vdW-DF2": [12.6, "at once", "at once"], "optB88-vdW": [12.6, "at once", "at once"], "HSE06-D3(BJ)": [11.9, 12.5, 13.0], "ωB97M-V": [11.7, 12.3, 12.8], "spread": [0.9, null, null]}}}, "fastest_reaction_by_r²SCAN+rVV10_at_250_C": {"equation": "Ru(C₅H₅)* + H₂ → RuH* + CpH", "doubts": ["Some of these results are doubtful; see the notes after them."], "sort": "transfer of its hydrogen to the fragment's C₅H₅", "lengths_at_its_top_Å": {"H–H, parting": 3.1, "H–C, forming": 1.1, "Ru–H, forming": 1.58}, "barrier_eV": {"r²SCAN+rVV10": 1.33, "rev-vdW-DF2": 1.29, "optB88-vdW": 1.24, "HSE06-D3(BJ)": 1.42, "ωB97M-V": 1.52, "spread": "0.28 eV (21%)"}, "top_eV": {"r²SCAN+rVV10": 0.94, "rev-vdW-DF2": 0.97, "optB88-vdW": 0.92, "HSE06-D3(BJ)": 1.04, "ωB97M-V": 1.13, "spread": "0.21 eV (22%)"}, "reaction_energy_with_the_by_product_in_the_gas_eV": {"r²SCAN+rVV10": 4.0, "rev-vdW-DF2": 4.14, "optB88-vdW": 4.1, "HSE06-D3(BJ)": 3.87, "ωB97M-V": 3.74, "spread": "0.40 eV (10%)"}, "the_same_with_the_product_settled_to_a_lower_form_which_the_rates_do_not_use_eV": {"r²SCAN+rVV10": 2.6, "rev-vdW-DF2": 2.95, "optB88-vdW": 2.92, "HSE06-D3(BJ)": 2.49, "ωB97M-V": 2.49, "spread": "0.46 eV (18%)"}, "desorption_barrier_of_the_by_product_eV": {"r²SCAN+rVV10": 4.0, "rev-vdW-DF2": 4.05, "optB88-vdW": 4.04, "HSE06-D3(BJ)": 3.75, "ωB97M-V": 3.51, "spread": "0.54 eV (14%)"}, "vibrations": "calculated", "log10_prefactor_per_second_at_250_C": 12.4, "notes_on_the_results": {"doubts": ["By r²SCAN+rVV10 at 250 °C its product mostly falls back, so its rate rests on the assumed further step, and would be higher if that is quicker.", "Another proposed path, which might be lower, came to nothing in DFT."]}}, "log10_rate_of_the_fastest_reaction_per_site_per_second": {"r²SCAN+rVV10": [-12.3, -11.9, -11.7], "rev-vdW-DF2": [-13.2, -12.7, -12.3], "optB88-vdW": [-12.9, -12.4, -12.1], "HSE06-D3(BJ)": [-13.6, -12.9, -12.5], "ωB97M-V": [-15.0, -14.1, -13.5], "spread": [2.7, 2.2, 1.8]}, "other_reactions": [{"equation": "Ru(C₅H₅)* + H₂ → RuH(C₅H₅)* + H*, with that H on an atom that held the fragment", "r²SCAN+rVV10": {"top_eV": 0.51, "reaction_energy_eV": 0.4}, "notes_on_the_results": {"doubts": ["At 250 °C its product mostly falls back."]}}]}}, "comparison": {"about": "These are calculated steps on ideal slabs, and no forecast of whether or where a film grows, even where the methods agree. A rule that we built on such steps called 22 of 50 published cases of selective deposition rightly (44%), where always saying “no selectivity” gets 25. What follows comes from the same states as the rates above. The precursor's uptake is how often an empty site gains it for at least a second. Where the bound molecule stays that long, every collision is assumed to count, less any that a calculated saddle before that state turns back. Otherwise it's the collisions times the chance of its likeliest reaction that leaves its central atom there. It has a range where a product can fall back or carry that atom off, or where the whole molecule, if it ignored its neighbours, would fill most sites but leaves within a second, as the further step that uses that state up takes a second or no time. Where r²SCAN+rVV10 has a by-product leave within that second, its calculated exit is the further step, and gives no range.", "log10_of_the_precursor's_uptake_on_O-covered Mo_over_that_on_SiO₂": {"r²SCAN+rVV10": ["9.6 to 14.5", 11.7, 9.2], "rev-vdW-DF2": ["8.4 to 14.2", "10.0 to 11.3", "7.7 to 8.8"], "optB88-vdW": ["4.5 to 10.8", "7.7 to 9.0", "5.8 to 6.9"], "spread": [5.1, 4.0, 3.4]}, "at_250_C": "By r²SCAN+rVV10, on O-covered Mo the precursor is taken up by reacting (RuCp₂ → C₁₀H₉Ru* + H*, by C–H scission, on the face's metal atoms), at about 10^1 s⁻¹. On O-covered Mo that holds only if the H that it loses doesn't return. On SiO₂ the precursor is taken up by reacting (O–H* + RuCp₂ → O–Ru(C₅H₅)* + CpH), at under 10^-10 s⁻¹. Its calculated uptake is at least tenfold faster on O-covered Mo by all 3 methods."}, "run_times": {"about": "Measured hours of all the calculations that this pair draws on, most of which other records share. A card is a GPU.", "programs": ["dft", "dft", "PET-MAD-S 1.6.0", "simple-dftd3 1.7"], "r²SCAN+rVV10": {"core_hours": 1056.87}, "rev-vdW-DF2": {"core_hours": 101.05}, "optB88-vdW": {"core_hours": 79.59}, "HSE06-D3(BJ)": {"core_hours": 29.04, "card_hours": 0.06}, "ωB97M-V": {"core_hours": 95.82, "card_hours": 0.15}, "searches, and other runs": {"core_hours": 220.54, "card_hours": 0.12}}}